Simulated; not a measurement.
{"series": "Crystals of Fe with 2 ligands bound by 5 C", "what_changes": "the ligands, or the crystal's form", "about": "These values are gathered from the members' own records, and the series may have further members that aren't given here. A pair of members is compared in the methods that have both. The methods disagree on it if two put it in opposite orders, each by more than any stated margin, and it's otherwise too close to tell if one is within that margin. Signs are counted likewise. A percentage is null where the mean size is within the margin. Agreement between methods doesn't show that they're right.", "quantities": [{"quantity": "the static energy of sublimation, in kJ/mol", "methods_and_checks": ["Plane-wave PAW DFT in VASP 6.6.1, at 520 eV, without spin–orbit coupling. rev-vdW-DF2 relaxed the crystal, with its cell and in its starting symmetry unless a mode at Γ proved clearly unstable, and the free molecule. r²SCAN-D4, r²SCAN+rVV10 and, in all but the dearest crystals, PBE0-D4 are single points on those structures. The compound is taken to stay this crystal and to evaporate whole: melting, other crystal forms, the loss of a ligand and decomposition weren't calculated, so a value doesn't show that it can be sublimed. In a check against measurements, rev-vdW-DF2 met our marks for enthalpies and temperatures, but missed our mark for changes between like compounds. They're mostly halides, carbonyls, cyclopentadienyls and β-diketonates, with no amide or alkoxide. Some vibrations, single points and gases' shapes were redone after its first scores. On 69 measured crystals the enthalpy's mean error was 13% in rev-vdW-DF2, 13% in r²SCAN-D4, 19% in r²SCAN+rVV10 and 11% in PBE0-D4, with biases of +8%, +3%, +17% and +3%. Part of that is the measurements', as two of one compound differ by 13% on average, in the 39 that have several. In rev-vdW-DF2 the change between 92 like pairs was off by 14 kJ/mol (81% of its mean size), with the right sign in 40 of the 53 changes of 10 kJ/mol or more. On 29, the kelvins at which a measured pressure is reached were off by 8%, 12%, 8% and 12%, in that order of methods, and the pressures by a mean 1.0, 1.6, 1.0 and 1.7 powers of ten. For the 16 metal-organics, hypothetical packings included, log10 of the calculated pressure over the measured one averaged +1.2, +1.9, +0.1 and +2.4, and 9 M(acac)3's entropies of sublimation were 12 to 20% too high, which r²SCAN+rVV10's high enthalpies offset. Hypothetical packings were off by 24% in 25 enthalpies and 15% in 6 temperatures, in rev-vdW-DF2. The worst temperature, ZrBr4's, was off by -44%."], "members": [{"member": "Fe(C5H5)2 (C5H5 is c1cc[cH-]c1) in P2_1/c, COD 2101932", "rev-vdW-DF2": 77.9, "r²SCAN-D4": 70.2, "r²SCAN+rVV10": 81.7, "PBE0-D4": 70.8}, {"member": "Fe(C6H4N)(C5H5) (C6H4N is [N-]=C=C1C=CC=C1; C5H5 is c1cc[cH-]c1) in P2_12_12_1, COD 4073193", "rev-vdW-DF2": 101.5, "r²SCAN-D4": 93.9, "r²SCAN+rVV10": 106.4, "PBE0-D4": 92.9}, {"member": "Fe(C6H5O)(C5H5) (C6H5O is [O-]C=C1C=CC=C1; C5H5 is c1cc[cH-]c1) in P2_12_12_1, COD 1504360", "rev-vdW-DF2": 98.7, "r²SCAN-D4": 91.9, "r²SCAN+rVV10": 105.2, "PBE0-D4": 88.3}, {"member": "Fe(C5H4Me)2 (C5H4Me is Cc1cc[cH-]c1) in P2_1/c, COD 2003893", "rev-vdW-DF2": 92.1, "r²SCAN-D4": 83.8, "r²SCAN+rVV10": 96.8, "PBE0-D4": 81.8}, {"member": "Fe(C5H4Cl)(C5H5) (C5H4Cl is Clc1cc[cH-]c1; C5H5 is c1cc[cH-]c1) in P2_1/c, COD 2017397", "rev-vdW-DF2": 85.6, "r²SCAN-D4": 77.0, "r²SCAN+rVV10": 89.4, "PBE0-D4": 77.8}, {"member": "Fe(C5H4F)2 (C5H4F is Fc1cc[cH-]c1) in P2_1/c, COD 4088028", "rev-vdW-DF2": 89.9, "r²SCAN-D4": 83.6, "r²SCAN+rVV10": 99.1, "PBE0-D4": 76.9}, {"member": "Fe(C8H7)(C5H5) (C8H7 is CC#Cc1ccc[cH-]1; C5H5 is c1cc[cH-]c1) in P-1, COD 2015499", "note": "Free Fe(C8H7)(C5H5) has 1 mode under 15 cm⁻¹ in size. Unless it's only a group's turning, such a mode swings too far in the harmonic model, and each may overstate the pressure two to four times.", "rev-vdW-DF2": 101.3, "r²SCAN-D4": 92.7, "r²SCAN+rVV10": 105.5, "PBE0-D4": 91.5}, {"member": "Fe(C7H6N)(C5H5) (C7H6N is N#CC[c-]1cccc1; C5H5 is c1cc[cH-]c1) in P2_1/c, COD 7109888", "rev-vdW-DF2": 106.1, "r²SCAN-D4": 97.3, "r²SCAN+rVV10": 109.7, "PBE0-D4": 96.9}, {"member": "Fe(C7H9O)(C5H5) (C7H9O is CC(O)c1cc[cH-]c1; C5H5 is c1cc[cH-]c1) in I4_1cd, COD 7028090", "rev-vdW-DF2": 113.4, "r²SCAN-D4": 103.3, "r²SCAN+rVV10": 117.4, "PBE0-D4": 100.8}, {"member": "Fe(C6H8P)(C5H5) (C6H8P is PCc1cc[cH-]c1; C5H5 is c1cc[cH-]c1) in P2_1/c, COD 7027308", "rev-vdW-DF2": 97.1, "r²SCAN-D4": 86.7, "r²SCAN+rVV10": 98.4, "PBE0-D4": 89.0}, {"member": "Fe(C7H3N2)(C5H5) (C7H3N2 is N#CC1=CC=CC1=C=[N-]; C5H5 is c1cc[cH-]c1) in P2_1/m, COD 1519812", "rev-vdW-DF2": 119.7, "r²SCAN-D4": 111.9, "r²SCAN+rVV10": 126.7, "PBE0-D4": 108.3}, {"member": "Fe(C6H4NS)(C5H5) (C5H5 is c1cc[cH-]c1) in Pnma, COD 4337883", "rev-vdW-DF2": 108.4, "r²SCAN-D4": 99.6, "r²SCAN+rVV10": 112.3, "PBE0-D4": 101.3}, {"member": "Fe(C7H7O2)(C5H5) (C7H7O2 is COC([O-])=C1C=CC=C1; C5H5 is c1cc[cH-]c1) in P2_1/c, COD 8101023", "rev-vdW-DF2": 105.1, "r²SCAN-D4": 95.6, "r²SCAN+rVV10": 109.6, "PBE0-D4": 94.1}, {"member": "Fe(C5H4Cl)2 (C5H4Cl is Clc1cc[cH-]c1) in C2/c, COD 4088029", "rev-vdW-DF2": 100.5, "r²SCAN-D4": 89.6, "r²SCAN+rVV10": 105.2, "PBE0-D4": 88.7}, {"member": "Fe(C7H8BO2)(C5H5) (C7H8BO2 is c1cc[c-](B2OCCO2)c1; C5H5 is c1cc[cH-]c1) in P2_12_12_1, COD 7007429", "rev-vdW-DF2": 114.3, "r²SCAN-D4": 103.8, "r²SCAN+rVV10": 119.7, "PBE0-D4": 101.1}, {"member": "Fe(C9H11O)(C5H5) (C9H11O is CCCC([O-])=C1C=CC=C1; C5H5 is c1cc[cH-]c1) in P2_12_12_1, COD 8104920", "rev-vdW-DF2": 114.5, "r²SCAN-D4": 104.2, "r²SCAN+rVV10": 120.3, "PBE0-D4": 100.2}, {"member": "Fe(C5H4Br)(C5H5) (C5H4Br is Brc1ccc[cH-]1; C5H5 is c1cc[cH-]c1) in P2_1/c, COD 2017398", "rev-vdW-DF2": 88.3, "r²SCAN-D4": 78.8, "r²SCAN+rVV10": 91.7, "PBE0-D4": 81.3}, {"member": "Fe(C7H7O)2 (C7H7O is CC([O-])=C1C=CC=C1) in P2_1/c, COD 4315444", "rev-vdW-DF2": 132.1, "r²SCAN-D4": 122.8, "r²SCAN+rVV10": 140.9, "PBE0-D4": 115.2}, {"member": "Fe(C9H14P)(C5H5) (C9H14P is CC(C)(C)[PH+]=C1C=CC=C1; C5H5 is c1cc[cH-]c1) in P2_12_12_1, COD 4340570", "rev-vdW-DF2": 108.1, "r²SCAN-D4": 96.4, "r²SCAN+rVV10": 111.3, "PBE0-D4": 95.5}, {"member": "Fe(C5F5)(C5H5) (C5F5 is Fc1c(F)c(F)[c-](F)c1F; C5H5 is c1cc[cH-]c1) in P2_1/m, COD 4123184", "rev-vdW-DF2": 80.2, "r²SCAN-D4": 74.3, "r²SCAN+rVV10": 90.4, "PBE0-D4": 67.6}, {"member": "Fe(C12H13)(C5H5) (C12H13 is C1=CC(CCc2ccc[cH-]2)=CC1; C5H5 is c1cc[cH-]c1) in P2_1/c, COD 4111375", "rev-vdW-DF2": 124.5, "r²SCAN-D4": 113.4, "r²SCAN+rVV10": 129.8, "PBE0-D4": 110.9}, {"member": "Fe(C7H5Cl2)(C5H5) (C7H5Cl2 is ClC(Cl)=C[c-]1cccc1; C5H5 is c1cc[cH-]c1) in P2_1/c, COD 2221235", "rev-vdW-DF2": 106.3, "r²SCAN-D4": 96.5, "r²SCAN+rVV10": 111.6, "PBE0-D4": 96.7}, {"member": "Fe(C13H9)(C5H5) (C13H9 is c1ccc2c(c1)cc1cccc[c-]12; C5H5 is c1cc[cH-]c1) in Cmc2_1, COD 4070903", "note": "Free Fe(C13H9)(C5H5) has 1 mode under 15 cm⁻¹ in size. Unless it's only a group's turning, such a mode swings too far in the harmonic model, and each may overstate the pressure two to four times.", "rev-vdW-DF2": 110.6, "r²SCAN-D4": 103.4, "r²SCAN+rVV10": 115.8, "PBE0-D4": 103.9}, {"member": "Fe(C10H16NO)(C5H5) (C10H16NO is CC([c-]1ccc(CO)c1)N(C)C; C5H5 is c1cc[cH-]c1) in P2_12_12_1, COD 4073442", "rev-vdW-DF2": 142.4, "r²SCAN-D4": 130.3, "r²SCAN+rVV10": 149.2, "PBE0-D4": 123.2}, {"member": "Fe(C7H7O2)2 (C7H7O2 is COC([O-])=C1C=CC=C1) in C2/c, COD 2013283", "rev-vdW-DF2": 128.4, "r²SCAN-D4": 116.7, "r²SCAN+rVV10": 134.5, "PBE0-D4": 112.6}, {"member": "Fe(C5H4I)(C5H5) (C5H4I is Ic1cc[cH-]c1; C5H5 is c1cc[cH-]c1) in P-1, COD 2017399", "rev-vdW-DF2": 92.3, "r²SCAN-D4": 81.2, "r²SCAN+rVV10": 94.4, "PBE0-D4": 86.9}, {"member": "Fe(C5H4I)(C5H5) (C5H4I is Ic1cc[cH-]c1; C5H5 is c1cc[cH-]c1) in Pc, COD 2017400", "rev-vdW-DF2": 93.4, "r²SCAN-D4": 81.6, "r²SCAN+rVV10": 95.3, "PBE0-D4": 87.2}, {"member": "Fe(C11H16BO2)(C5H5) (C11H16BO2 is CC1(C)OB([c-]2cccc2)OC1(C)C; C5H5 is c1cc[cH-]c1) in P2_1/c, COD 7119183", "rev-vdW-DF2": 122.4, "r²SCAN-D4": 109.5, "r²SCAN+rVV10": 128.0, "PBE0-D4": 106.5}, {"member": "Fe(C11H18NS)(C5H5) (C5H5 is c1cc[cH-]c1) in P2_1/c, COD 7022979", "rev-vdW-DF2": 120.0, "r²SCAN-D4": 107.3, "r²SCAN+rVV10": 125.5, "PBE0-D4": 103.4}, {"member": "Fe(C5Me5)2 (C5Me5 is Cc1c(C)c(C)[c-](C)c1C) in Cmce, COD 1556821", "note": "Free Fe(C5Me5)2 has 1 mode under 15 cm⁻¹ in size. Unless it's only a group's turning, such a mode swings too far in the harmonic model, and each may overstate the pressure two to four times.", "rev-vdW-DF2": 114.9, "r²SCAN-D4": 100.4, "r²SCAN+rVV10": 119.5, "PBE0-D4": 96.2}, {"member": "Fe(C8H9O2)2 (C8H9O2 is CCOC([O-])=C1C=CC=C1) in P2_1/c, COD 4081558", "rev-vdW-DF2": 126.6, "r²SCAN-D4": 114.2, "r²SCAN+rVV10": 134.1, "PBE0-D4": 108.0}, {"member": "Fe(C5H4SiMe3)2 (C5H4SiMe3 is C[Si](C)(C)c1cc[cH-]c1) in P2_1/c, COD 2003892", "rev-vdW-DF2": 116.6, "r²SCAN-D4": 102.6, "r²SCAN+rVV10": 118.7, "PBE0-D4": 101.2}, {"member": "Fe(C5Me5)(C11H11) (C5Me5 is Cc1c(C)c(C)[c-](C)c1C; C11H11 is Cc1ccc(C)[c-]2cccc12) in P2_1/c, COD 2201133", "rev-vdW-DF2": 122.1, "r²SCAN-D4": 109.2, "r²SCAN+rVV10": 127.9, "PBE0-D4": 103.2}, {"member": "Fe(C15H19O)(C5H5) (C15H19O is c1c[cH-]c(OC2C3CC4CC(C3)CC2C4)c1; C5H5 is c1cc[cH-]c1) in P2_1/c, COD 4066777", "rev-vdW-DF2": 132.9, "r²SCAN-D4": 117.5, "r²SCAN+rVV10": 138.5, "PBE0-D4": 113.4}, {"member": "Fe(C8H13SeSi)(C5H5) (C8H13SeSi is C[Si](C)(C)[Se]c1ccc[cH-]1; C5H5 is c1cc[cH-]c1) in Pnma, COD 7103709", "rev-vdW-DF2": 113.4, "r²SCAN-D4": 100.7, "r²SCAN+rVV10": 114.3, "PBE0-D4": 104.8}, {"member": "Fe(C5H4Br)2 (C5H4Br is Brc1ccc[cH-]1) in P2_1, COD 2204793", "rev-vdW-DF2": 100.1, "r²SCAN-D4": 87.6, "r²SCAN+rVV10": 103.0, "PBE0-D4": 91.5}, {"member": "Fe(C10H14N)2 (C10H14N is c1cc[c-](CN2CCCC2)c1) in Pbcn, COD 4081492", "rev-vdW-DF2": 154.3, "r²SCAN-D4": 137.6, "r²SCAN+rVV10": 161.3, "PBE0-D4": 129.6}, {"member": "Fe(C10H16N)2 (C10H16N is CC(C)(C)NCc1ccc[cH-]1) in P2_1, COD 4081498", "rev-vdW-DF2": 135.6, "r²SCAN-D4": 120.2, "r²SCAN+rVV10": 142.0, "PBE0-D4": 113.2}, {"member": "Fe(C14H15)(C5Me5) (C14H15 is Cc1c2c(c(C)[c-]3cccc13)CCC2; C5Me5 is Cc1c(C)c(C)[c-](C)c1C) in P-1, COD 2201336", "note": "Free Fe(C14H15)(C5Me5) has 1 mode under 15 cm⁻¹ in size. Unless it's only a group's turning, such a mode swings too far in the harmonic model, and each may overstate the pressure two to four times.", "rev-vdW-DF2": 137.4, "r²SCAN-D4": 121.0, "r²SCAN+rVV10": 142.2, "PBE0-D4": 116.0}, {"member": "Fe(C11H16N)2 (C11H16N is c1cc[c-](CN2CCCCC2)c1) in P2_1/c, COD 4081493", "note": "Free Fe(C11H16N)2 has 1 mode under 15 cm⁻¹ in size. Unless it's only a group's turning, such a mode swings too far in the harmonic model, and each may overstate the pressure two to four times.", "rev-vdW-DF2": 154.1, "r²SCAN-D4": 133.6, "r²SCAN+rVV10": 155.5, "PBE0-D4": 130.3}, {"member": "Fe(C11H16N)2 in P2_12_12, COD 4061578", "rev-vdW-DF2": 136.2, "r²SCAN-D4": 118.8, "r²SCAN+rVV10": 140.7, "PBE0-D4": 110.6}, {"member": "Fe(C19H33)(C5H5) (C19H33 is CCCCCCCCCCCCCCc1ccc[cH-]1; C5H5 is c1cc[cH-]c1) in C2/c, COD 4504828", "rev-vdW-DF2": 188.3, "r²SCAN-D4": 164.7, "r²SCAN+rVV10": 191.6, "PBE0-D4": 156.2}, {"member": "Fe(C5H3BrI)(C5H5) (C5H3BrI is Brc1c[cH-]cc1I; C5H5 is c1cc[cH-]c1) in P2_12_12_1, COD 4080085", "rev-vdW-DF2": 100.1, "r²SCAN-D4": 87.3, "r²SCAN+rVV10": 101.9, "PBE0-D4": 94.8}, {"member": "Fe(C13H19)2 (C13H19 is C=C(C)[CH-]C1=CCC2CC1C2(C)C) in P2_1, COD 4080018", "rev-vdW-DF2": 131.7, "r²SCAN-D4": 113.3, "r²SCAN+rVV10": 135.6, "PBE0-D4": 107.2}, {"member": "Fe(C11H19Si)2 (C11H19Si is CC(C)(C)[Si](C)(C)[c-]1cccc1) in Pbcn, COD 2237171", "rev-vdW-DF2": 140.4, "r²SCAN-D4": 122.1, "r²SCAN+rVV10": 143.2, "PBE0-D4": 115.4}, {"member": "Fe(C11H19Si)2 (C11H19Si is CC1(C)C=C[C-]([Si](C)(C)C)C=C1) in P2_1/c, COD 4070624", "rev-vdW-DF2": 127.1, "r²SCAN-D4": 109.0, "r²SCAN+rVV10": 127.8, "PBE0-D4": 106.6}, {"member": "Fe(C15H19)2 (C15H19 is CC(C)c1c[c-](C(C)C)c2ccccc12) in P2_1/c, COD 4079006", "rev-vdW-DF2": 146.5, "r²SCAN-D4": 128.5, "r²SCAN+rVV10": 152.8, "PBE0-D4": 123.1}, {"member": "Fe(C9H12Br)2 (C9H12Br is CC(C)(C)[c-]1ccc(Br)c1) in P2_1/c, COD 4343389", "rev-vdW-DF2": 121.3, "r²SCAN-D4": 104.0, "r²SCAN+rVV10": 125.0, "PBE0-D4": 101.8}, {"member": "Fe(C17H29)(C13H19) (C17H29 is CC(C)(C)c1cc(C(C)(C)C)[c-](C(C)(C)C)c1; C13H19 is C=C(C)[CH-]C1=CCC2CC1C2(C)C) in P2_12_12_1, COD 4080019", "rev-vdW-DF2": 141.6, "r²SCAN-D4": 118.6, "r²SCAN+rVV10": 144.0, "PBE0-D4": 111.2}, {"member": "Fe(C17H23)2 (C17H23 is CC(C)(C)c1c[c-](C(C)(C)C)c2ccccc12) in P2_1/c, COD 7030240", "rev-vdW-DF2": 149.7, "r²SCAN-D4": 131.3, "r²SCAN+rVV10": 156.8, "PBE0-D4": 125.1}, {"member": "Fe(C17H23)2 (C17H23 is Cc1ccc(C)[c-]2c(C(C)C)cc(C(C)C)c12) in P-1, COD 4079005", "rev-vdW-DF2": 152.3, "r²SCAN-D4": 132.5, "r²SCAN+rVV10": 158.2, "PBE0-D4": 126.4}, {"member": "Fe(C17H29)(C17H23) (C17H29 is CC(C)(C)c1cc(C(C)(C)C)[c-](C(C)(C)C)c1; C17H23 is CC(C)(C)c1c[c-](C(C)(C)C)c2ccccc12) in P2_1/c, COD 7030244", "rev-vdW-DF2": 148.3, "r²SCAN-D4": 126.2, "r²SCAN+rVV10": 153.0, "PBE0-D4": 119.0}, {"member": "Fe(C7H4F6P)2 in C2/c, COD 4071083", "note": "Free Fe(C7H4F6P)2 has 1 mode under 15 cm⁻¹ in size. Unless it's only a group's turning, such a mode swings too far in the harmonic model, and each may overstate the pressure two to four times.", "rev-vdW-DF2": 115.8, "r²SCAN-D4": 106.5, "r²SCAN+rVV10": 131.5, "PBE0-D4": 99.1}, {"member": "Fe(C16H23Si)2 (C16H23Si is CC(C)(C)c1c[c-]([Si](C)(C)C)c2ccccc12) in P2_1/c, COD 4061159", "rev-vdW-DF2": 155.7, "r²SCAN-D4": 137.3, "r²SCAN+rVV10": 160.6, "PBE0-D4": 133.3}, {"member": "Fe(C15H23Si2)2 (C15H23Si2 is C[Si](C)(C)c1cc([Si](C)(C)C)[c-]2ccccc12) in P2_1/c, COD 4076300", "rev-vdW-DF2": 150.5, "r²SCAN-D4": 133.5, "r²SCAN+rVV10": 152.9, "PBE0-D4": 132.3}, {"member": "Fe(C8H12ISi)2 (C8H12ISi is C[Si](C)(C)[c-]1ccc(I)c1) in P2_1/c, COD 2008064", "rev-vdW-DF2": 129.0, "r²SCAN-D4": 108.9, "r²SCAN+rVV10": 126.7, "PBE0-D4": 117.8}, {"member": "Fe(C17H31Si)2 (C17H31Si is CC(C)[Si]([C-]1C=CC(C)(C)C=C1)(C(C)C)C(C)C) in P-1, COD 4070625", "rev-vdW-DF2": 172.3, "r²SCAN-D4": 145.9, "r²SCAN+rVV10": 176.0, "PBE0-D4": 136.0}], "agreement": {"margin": 2.0, "all methods": {"on_each_member's_sign": {"agree": 57, "disagree": 0}, "on_each_pair's_order": {"agree": 1386, "disagree": 67, "too_close_to_tell": 143}}, "r²SCAN-D4 against rev-vdW-DF2": {"on_each_member's_sign": {"agree": 57, "disagree": 0}, "on_each_pair's_order": {"agree": 1460, "disagree": 17, "too_close_to_tell": 119}, "mean_difference": -13.3, "mean_absolute_difference_as_percent_of_the_mean_size": 11.0, "mean_absolute_difference_in_changes_between_members_as_percent_of_their_mean_size": 20.7}, "r²SCAN+rVV10 against rev-vdW-DF2": {"on_each_member's_sign": {"agree": 57, "disagree": 0}, "on_each_pair's_order": {"agree": 1475, "disagree": 12, "too_close_to_tell": 109}, "mean_difference": 4.69, "mean_absolute_difference_as_percent_of_the_mean_size": 3.9, "mean_absolute_difference_in_changes_between_members_as_percent_of_their_mean_size": 10.4}, "PBE0-D4 against rev-vdW-DF2": {"on_each_member's_sign": {"agree": 57, "disagree": 0}, "on_each_pair's_order": {"agree": 1424, "disagree": 32, "too_close_to_tell": 140}, "mean_difference": -16.1, "mean_absolute_difference_as_percent_of_the_mean_size": 13.3, "mean_absolute_difference_in_changes_between_members_as_percent_of_their_mean_size": 31.8}}}, {"quantity": "the temperature at which the crystal's vapour pressure is 133 Pa, in K", "methods_and_checks": ["Plane-wave PAW DFT in VASP 6.6.1, at 520 eV, without spin–orbit coupling. rev-vdW-DF2 relaxed the crystal, with its cell and in its starting symmetry unless a mode at Γ proved clearly unstable, and the free molecule. r²SCAN-D4, r²SCAN+rVV10 and, in all but the dearest crystals, PBE0-D4 are single points on those structures. The compound is taken to stay this crystal and to evaporate whole: melting, other crystal forms, the loss of a ligand and decomposition weren't calculated, so a value doesn't show that it can be sublimed. Every method shares rev-vdW-DF2's harmonic vibrations. The crystal has no thermal expansion or disorder, which overstates the entropy of sublimation and the pressure. The gas is ideal, with one conformer and any mirror image. Above its melting point the real pressure is the liquid's, which is lower. In a check against measurements, rev-vdW-DF2 met our marks for enthalpies and temperatures, but missed our mark for changes between like compounds. They're mostly halides, carbonyls, cyclopentadienyls and β-diketonates, with no amide or alkoxide. Some vibrations, single points and gases' shapes were redone after its first scores. On 69 measured crystals the enthalpy's mean error was 13% in rev-vdW-DF2, 13% in r²SCAN-D4, 19% in r²SCAN+rVV10 and 11% in PBE0-D4, with biases of +8%, +3%, +17% and +3%. Part of that is the measurements', as two of one compound differ by 13% on average, in the 39 that have several. In rev-vdW-DF2 the change between 92 like pairs was off by 14 kJ/mol (81% of its mean size), with the right sign in 40 of the 53 changes of 10 kJ/mol or more. On 29, the kelvins at which a measured pressure is reached were off by 8%, 12%, 8% and 12%, in that order of methods, and the pressures by a mean 1.0, 1.6, 1.0 and 1.7 powers of ten. For the 16 metal-organics, hypothetical packings included, log10 of the calculated pressure over the measured one averaged +1.2, +1.9, +0.1 and +2.4, and 9 M(acac)3's entropies of sublimation were 12 to 20% too high, which r²SCAN+rVV10's high enthalpies offset. Hypothetical packings were off by 24% in 25 enthalpies and 15% in 6 temperatures, in rev-vdW-DF2. The worst temperature, ZrBr4's, was off by -44%."], "members": [{"member": "Fe(C5H5)2 (C5H5 is c1cc[cH-]c1) in P2_1/c, COD 2101932", "rev-vdW-DF2": 323.0, "r²SCAN-D4": 289.0, "r²SCAN+rVV10": 339.0, "PBE0-D4": 291.0}, {"member": "Fe(C6H4N)(C5H5) (C6H4N is [N-]=C=C1C=CC=C1; C5H5 is c1cc[cH-]c1) in P2_12_12_1, COD 4073193", "rev-vdW-DF2": 375.0, "r²SCAN-D4": 345.0, "r²SCAN+rVV10": 394.0, "PBE0-D4": 341.0}, {"member": "Fe(C6H5O)(C5H5) (C6H5O is [O-]C=C1C=CC=C1; C5H5 is c1cc[cH-]c1) in P2_12_12_1, COD 1504360", "rev-vdW-DF2": 356.0, "r²SCAN-D4": 329.0, "r²SCAN+rVV10": 381.0, "PBE0-D4": 316.0}, {"member": "Fe(C5H4Me)2 (C5H4Me is Cc1cc[cH-]c1) in P2_1/c, COD 2003893", "rev-vdW-DF2": 345.0, "r²SCAN-D4": 312.0, "r²SCAN+rVV10": 364.0, "PBE0-D4": 304.0}, {"member": "Fe(C5H4F)2 (C5H4F is Fc1cc[cH-]c1) in P2_1/c, COD 4088028", "rev-vdW-DF2": 326.0, "r²SCAN-D4": 302.0, "r²SCAN+rVV10": 362.0, "PBE0-D4": 276.0}, {"member": "Fe(C8H7)(C5H5) (C8H7 is CC#Cc1ccc[cH-]1; C5H5 is c1cc[cH-]c1) in P-1, COD 2015499", "note": "Free Fe(C8H7)(C5H5) has 1 mode under 15 cm⁻¹ in size. Unless it's only a group's turning, such a mode swings too far in the harmonic model, and each may overstate the pressure two to four times.", "rev-vdW-DF2": 360.0, "r²SCAN-D4": 327.0, "r²SCAN+rVV10": 376.0, "PBE0-D4": 323.0}, {"member": "Fe(C7H6N)(C5H5) (C7H6N is N#CC[c-]1cccc1; C5H5 is c1cc[cH-]c1) in P2_1/c, COD 7109888", "rev-vdW-DF2": 381.0, "r²SCAN-D4": 347.0, "r²SCAN+rVV10": 395.0, "PBE0-D4": 346.0}, {"member": "Fe(C6H8P)(C5H5) (C6H8P is PCc1cc[cH-]c1; C5H5 is c1cc[cH-]c1) in P2_1/c, COD 7027308", "rev-vdW-DF2": 358.0, "r²SCAN-D4": 317.0, "r²SCAN+rVV10": 363.0, "PBE0-D4": 326.0}, {"member": "Fe(C7H3N2)(C5H5) (C7H3N2 is N#CC1=CC=CC1=C=[N-]; C5H5 is c1cc[cH-]c1) in P2_1/m, COD 1519812", "rev-vdW-DF2": 432.0, "r²SCAN-D4": 402.0, "r²SCAN+rVV10": 459.0, "PBE0-D4": 388.0}, {"member": "Fe(C6H4NS)(C5H5) (C5H5 is c1cc[cH-]c1) in Pnma, COD 4337883", "rev-vdW-DF2": 390.0, "r²SCAN-D4": 356.0, "r²SCAN+rVV10": 405.0, "PBE0-D4": 363.0}, {"member": "Fe(C5H4Cl)2 (C5H4Cl is Clc1cc[cH-]c1) in C2/c, COD 4088029", "rev-vdW-DF2": 362.0, "r²SCAN-D4": 320.0, "r²SCAN+rVV10": 379.0, "PBE0-D4": 316.0}, {"member": "Fe(C7H8BO2)(C5H5) (C7H8BO2 is c1cc[c-](B2OCCO2)c1; C5H5 is c1cc[cH-]c1) in P2_12_12_1, COD 7007429", "rev-vdW-DF2": 391.0, "r²SCAN-D4": 353.0, "r²SCAN+rVV10": 411.0, "PBE0-D4": 343.0}, {"member": "Fe(C9H11O)(C5H5) (C9H11O is CCCC([O-])=C1C=CC=C1; C5H5 is c1cc[cH-]c1) in P2_12_12_1, COD 8104920", "rev-vdW-DF2": 394.0, "r²SCAN-D4": 356.0, "r²SCAN+rVV10": 415.0, "PBE0-D4": 342.0}, {"member": "Fe(C7H7O)2 (C7H7O is CC([O-])=C1C=CC=C1) in P2_1/c, COD 4315444", "rev-vdW-DF2": 441.0, "r²SCAN-D4": 408.0, "r²SCAN+rVV10": 472.0, "PBE0-D4": 381.0}, {"member": "Fe(C9H14P)(C5H5) (C9H14P is CC(C)(C)[PH+]=C1C=CC=C1; C5H5 is c1cc[cH-]c1) in P2_12_12_1, COD 4340570", "rev-vdW-DF2": 366.0, "r²SCAN-D4": 324.0, "r²SCAN+rVV10": 377.0, "PBE0-D4": 321.0}, {"member": "Fe(C5F5)(C5H5) (C5F5 is Fc1c(F)c(F)[c-](F)c1F; C5H5 is c1cc[cH-]c1) in P2_1/m, COD 4123184", "rev-vdW-DF2": 320.0, "r²SCAN-D4": 295.0, "r²SCAN+rVV10": 364.0, "PBE0-D4": 267.0}, {"member": "Fe(C7H5Cl2)(C5H5) (C7H5Cl2 is ClC(Cl)=C[c-]1cccc1; C5H5 is c1cc[cH-]c1) in P2_1/c, COD 2221235", "rev-vdW-DF2": 361.0, "r²SCAN-D4": 326.0, "r²SCAN+rVV10": 380.0, "PBE0-D4": 327.0}, {"member": "Fe(C13H9)(C5H5) (C13H9 is c1ccc2c(c1)cc1cccc[c-]12; C5H5 is c1cc[cH-]c1) in Cmc2_1, COD 4070903", "note": "Free Fe(C13H9)(C5H5) has 1 mode under 15 cm⁻¹ in size. Unless it's only a group's turning, such a mode swings too far in the harmonic model, and each may overstate the pressure two to four times.", "rev-vdW-DF2": 393.0, "r²SCAN-D4": 366.0, "r²SCAN+rVV10": 413.0, "PBE0-D4": 367.0}, {"member": "Fe(C5H4I)(C5H5) (C5H4I is Ic1cc[cH-]c1; C5H5 is c1cc[cH-]c1) in P-1, COD 2017399", "rev-vdW-DF2": 352.0, "r²SCAN-D4": 307.0, "r²SCAN+rVV10": 361.0, "PBE0-D4": 330.0}, {"member": "Fe(C5H4I)(C5H5) (C5H4I is Ic1cc[cH-]c1; C5H5 is c1cc[cH-]c1) in Pc, COD 2017400", "rev-vdW-DF2": 353.0, "r²SCAN-D4": 305.0, "r²SCAN+rVV10": 361.0, "PBE0-D4": 328.0}, {"member": "Fe(C5Me5)2 (C5Me5 is Cc1c(C)c(C)[c-](C)c1C) in Cmce, COD 1556821", "note": "Free Fe(C5Me5)2 has 1 mode under 15 cm⁻¹ in size. Unless it's only a group's turning, such a mode swings too far in the harmonic model, and each may overstate the pressure two to four times.", "rev-vdW-DF2": 440.0, "r²SCAN-D4": 382.0, "r²SCAN+rVV10": 459.0, "PBE0-D4": 365.0}, {"member": "Fe(C5H4SiMe3)2 (C5H4SiMe3 is C[Si](C)(C)c1cc[cH-]c1) in P2_1/c, COD 2003892", "rev-vdW-DF2": 370.0, "r²SCAN-D4": 323.0, "r²SCAN+rVV10": 377.0, "PBE0-D4": 319.0}, {"member": "Fe(C8H13SeSi)(C5H5) (C8H13SeSi is C[Si](C)(C)[Se]c1ccc[cH-]1; C5H5 is c1cc[cH-]c1) in Pnma, COD 7103709", "rev-vdW-DF2": 373.0, "r²SCAN-D4": 329.0, "r²SCAN+rVV10": 377.0, "PBE0-D4": 343.0}, {"member": "Fe(C5H4Br)2 (C5H4Br is Brc1ccc[cH-]1) in P2_1, COD 2204793", "rev-vdW-DF2": 366.0, "r²SCAN-D4": 317.0, "r²SCAN+rVV10": 377.0, "PBE0-D4": 332.0}, {"member": "Fe(C14H15)(C5Me5) (C14H15 is Cc1c2c(c(C)[c-]3cccc13)CCC2; C5Me5 is Cc1c(C)c(C)[c-](C)c1C) in P-1, COD 2201336", "note": "Free Fe(C14H15)(C5Me5) has 1 mode under 15 cm⁻¹ in size. Unless it's only a group's turning, such a mode swings too far in the harmonic model, and each may overstate the pressure two to four times.", "rev-vdW-DF2": 453.0, "r²SCAN-D4": 396.0, "r²SCAN+rVV10": 470.0, "PBE0-D4": 379.0}, {"member": "Fe(C11H16N)2 (C11H16N is c1cc[c-](CN2CCCCC2)c1) in P2_1/c, COD 4081493", "note": "Free Fe(C11H16N)2 has 1 mode under 15 cm⁻¹ in size. Unless it's only a group's turning, such a mode swings too far in the harmonic model, and each may overstate the pressure two to four times.", "rev-vdW-DF2": 494.0, "r²SCAN-D4": 426.0, "r²SCAN+rVV10": 499.0, "PBE0-D4": 415.0}, {"member": "Fe(C11H16N)2 in P2_12_12, COD 4061578", "rev-vdW-DF2": 467.0, "r²SCAN-D4": 405.0, "r²SCAN+rVV10": 483.0, "PBE0-D4": 376.0}, {"member": "Fe(C5H3BrI)(C5H5) (C5H3BrI is Brc1c[cH-]cc1I; C5H5 is c1cc[cH-]c1) in P2_12_12_1, COD 4080085", "rev-vdW-DF2": 366.0, "r²SCAN-D4": 317.0, "r²SCAN+rVV10": 373.0, "PBE0-D4": 345.0}, {"member": "Fe(C7H4F6P)2 in C2/c, COD 4071083", "note": "Free Fe(C7H4F6P)2 has 1 mode under 15 cm⁻¹ in size. Unless it's only a group's turning, such a mode swings too far in the harmonic model, and each may overstate the pressure two to four times.", "rev-vdW-DF2": 378.0, "r²SCAN-D4": 346.0, "r²SCAN+rVV10": 433.0, "PBE0-D4": 321.0}], "agreement": {"margin": 5.0, "all methods": {"on_each_member's_sign": {"agree": 29, "disagree": 0}, "on_each_pair's_order": {"agree": 281, "disagree": 47, "too_close_to_tell": 78}}, "r²SCAN-D4 against rev-vdW-DF2": {"on_each_member's_sign": {"agree": 29, "disagree": 0}, "on_each_pair's_order": {"agree": 336, "disagree": 10, "too_close_to_tell": 60}, "mean_difference": -40.0, "mean_absolute_difference_as_percent_of_the_mean_size": 10.5, "mean_absolute_difference_in_changes_between_members_as_percent_of_their_mean_size": 27.2}, "r²SCAN+rVV10 against rev-vdW-DF2": {"on_each_member's_sign": {"agree": 29, "disagree": 0}, "on_each_pair's_order": {"agree": 328, "disagree": 5, "too_close_to_tell": 73}, "mean_difference": 18.4, "mean_absolute_difference_as_percent_of_the_mean_size": 4.8, "mean_absolute_difference_in_changes_between_members_as_percent_of_their_mean_size": 26.1}, "PBE0-D4 against rev-vdW-DF2": {"on_each_member's_sign": {"agree": 29, "disagree": 0}, "on_each_pair's_order": {"agree": 311, "disagree": 18, "too_close_to_tell": 77}, "mean_difference": -44.7, "mean_absolute_difference_as_percent_of_the_mean_size": 11.7, "mean_absolute_difference_in_changes_between_members_as_percent_of_their_mean_size": 42.3}}}]}